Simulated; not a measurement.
{"formula": "Eu8In3", "space_group": "P-1", "property": "magnetic ground state among collinear orders", "method": {"name": "r²SCAN", "program": "dft", "known_error": "On compounds whose moments are Eu's in our tests, it told rightly whether a magnet has a net moment or is an antiferromagnet in 40 of 65, gave a net moment to 25 of the 51 antiferromagnets, and gave moments to all 6 that have no magnetic order. Its competing phases and elements may have used any of our builds. Put on one zero, their energies agreed within 0.13 meV per atom in nine of ten, but about one magnetic run in fifty ended in another state."}, "notes": ["The moments are spins alone, and a site's is that within a sphere whose radius is about 0.4 of its atom's shortest bond.", "A label such as Eu1 counts that element's sites, in the structure's order.", "The polarisation is averaged over about 0.1 eV.", "Eu's filled 4f levels lie too high, and can add states of one spin at the Fermi level, so the polarisation may be far too large.", "r²SCAN puts Eu's filled 4f levels too high, which narrows the gap of a compound of divalent Eu or closes it, and its volume can be 5% too small.", "r²SCAN can choose the wrong magnetic order in a metal."], "caution": "Some of these results are doubtful; see the notes after them.", "values": {"magnetic_order": "ferromagnetic", "kind_of_order_is_decided_in_this_method": false, "net_moment_μB_per_formula_unit": 57.03, "magnetisation_T": 1.72, "site_moments_μB": {"Eu1": 6.95, "Eu2": 6.98, "Eu3": 6.92, "Eu4": 6.91, "Eu5": 6.98, "Eu6": 6.91, "Eu7": 6.9, "Eu8": 7.0, "In1": -0.26, "In2": -0.28, "In3": -0.25, "In4": -0.25}, "spin_polarisation_at_fermi_level_percent": 89, "list_of_orders": [{"order": "parallel spins", "energy_meV_per_magnetic_atom": 0}, {"order": "spins opposed in all of the Eu5–Eu6 pairs at 3.47 Å, all of the Eu1–Eu2 pairs at 3.49 Å, none of the Eu3–Eu5 pairs at 3.59 Å and none of the Eu2–Eu4 pairs at 3.65 Å", "energy_meV_per_magnetic_atom": 2.4}, {"order": "spins opposed in none of the Eu5–Eu6 pairs at 3.47 Å, none of the Eu1–Eu2 pairs at 3.49 Å, all of the Eu3–Eu5 pairs at 3.59 Å and none of the Eu2–Eu4 pairs at 3.65 Å", "energy_meV_per_magnetic_atom": 8.7}]}, "structure": {"cell": {"a": 9.758, "b": 9.796, "c": 9.919, "alpha": 98.97, "beta": 100.77, "gamma": 119.85}, "sites": [["Eu", "2i", 0.0417, 0.708, 0.1517], ["Eu", "2i", 0.0277, 0.6994, 0.7964], ["Eu", "2i", 0.1681, 0.1211, 0.3885], ["Eu", "2i", 0.1998, 0.4978, 0.6136], ["Eu", "2i", 0.2677, 0.1579, 0.7976], ["Eu", "2i", 0.3839, 0.3953, 0.1458], ["Eu", "2i", 0.4242, 0.7688, 0.3932], ["Eu", "2i", 0.4673, 0.0618, 0.1717], ["In", "1a", 0, 0, 0], ["In", "1h", 0.5, 0.5, 0.5], ["In", "2i", 0.1783, 0.8403, 0.5327], ["In", "2i", 0.3243, 0.6576, 1.0012]], "relaxed_in": "r²SCAN", "starting_structure": "a calculated one from the Materials Project"}, "ground_state": {"method": "r²SCAN", "program": "dft", "energy_above_hull_meV_per_atom": 0}, "notes_on_the_results": {"notes": ["By their coarse meshes of k-points, the list's energies can be several meV off.", "The magnetic order is undecided, since the lowest states are too close to rank with confidence. One of them has opposed spins and no net moment, and the values are for another.", "No state is clearly lower than this one, of those found from 46 collinear starts. The list's distances and energies, per Eu, are from rougher runs with fewer k-points, on the structure relaxed from parallel spins. With the two compared states relaxed and with the full k-points, the best other state lies 0.5 meV per Eu lower. That is so slight that parallel spins are shown by convention. The list leaves out further states, from +13.4 up.", "The minority spin has a gap of 0.54 eV, with the Fermi level within 0.05 eV of its lower edge."]}}